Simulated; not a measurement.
{"formula": "NaAcSiSe4", "space_group": "P2_1/m", "property": "Bader charges", "method": {"name": "r²SCAN+rVV10, with Bader's analysis of the density", "program": "our DFT code", "known_error": "In our tests on over 100 crystals, our DFT code's and VASP's mean charges of an element differed by 0.01 e in the median, and by about 0.3 e at most, in perchlorates, where our DFT code's match a calculation with all the electrons."}, "notes": ["A Bader charge is not an oxidation state: in a salt it's usually smaller, and in an alloy it also counts how the atoms share the space.", "Our own script averages the atoms' charges, and gives any maximum of the density on a bond between two like atoms of a non-metal or metalloid to those atoms.", "The values leave out spin–orbit coupling.", "The remaining notes are on the crystal's structure and ground state.", "The gap in r²SCAN+rVV10 is typically 20 to 30% too narrow, by our tests."], "values": {"mean_charges_e": {"Na": 0.89, "Ac": 2.02, "Si": 2.25, "Se": -1.29}, "mean_basin_volumes_Å3": {"Na": 10.8, "Ac": 25.2, "Si": 7.9, "Se": 37.4}}, "structure": {"cell": {"a": 6.908, "b": 6.929, "c": 8.406, "beta": 105.87}, "sites": [["Na", "2e", 0.2466, 0.25, 0.0561], ["Ac", "2e", 0.2306, 0.25, 0.5556], ["Si", "2e", 0.7804, 0.25, 0.7091], ["Se", "2e", 0.5785, 0.25, 0.8764], ["Se", "2e", 0.6209, 0.25, 0.4305], ["Se", "4f", 0.0052, 0.0048, 0.241]], "relaxed_in": "r²SCAN+rVV10", "starting_structure": "a calculated one from the Alexandria database"}, "ground_state": {"method": "r²SCAN+rVV10", "program": "our DFT code", "energy_above_hull_meV_per_atom": 0, "magnetic_order": "none"}, "run_times": {"this_property": ["Our DFT code, r²SCAN+rVV10 single point with Bader charges (14 atoms, 96 k-points): 30 s on 16 vCPUs (Intel Xeon)."]}}